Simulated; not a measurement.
{"formula": "Cs2TiBr2F4", "space_group": "I4/mmm", "property": "effective masses", "method": {"name": "r²SCAN+rVV10 without spin–orbit coupling or phonons, as the bare bands' conductivity masses, averaged over each edge's carriers at 300 K", "program": "The DFT code and BoltzTraP2 26.3.1"}, "notes": ["A carrier's mass is the harmonic mean over directions.", "The distance to the next band is the least at one k-point, among the states within 0.1 eV of the edge.", "Coordinates of k are in the reciprocal axes of the conventional cell.", "The remaining notes are on the crystal's structure and ground state.", "The gap of a halide in r²SCAN+rVV10 is typically 25 to 35% too narrow, by our tests."], "caution": "Some of these results are doubtful; see the notes after them.", "values": {"electron_mass_mₑ": 17, "electron_masses_by_direction_mₑ": {"in the ab plane": 18, "along c": 14}, "electron_density_of_states_mass_mₑ": 22, "effective_density_of_conduction_states_at_300_K_per_cm3": 2.7e+21, "conduction_bottom_at": "zone-boundary point k = (0.5, 0.5, 0)", "distance_to_the_next_conduction_band_eV": 0.0, "hole_mass_mₑ": 1.2, "hole_masses_by_direction_mₑ": {"in the ab plane": 4.0, "along c": 0.52}, "hole_density_of_states_mass_mₑ": 5.2, "effective_density_of_valence_states_at_300_K_per_cm3": 3e+20, "valence_top_at": "Γ", "distance_to_the_next_valence_band_eV": 0.0}, "structure": {"cell": {"a": 7.096, "c": 8.634}, "sites": [["Cs", "4d", 0, 0.5, 0.25], ["Ti", "2a", 0, 0, 0], ["Br", "4e", 0, 0, 0.2954], ["F", "8h", 0.185, 0.185, 0]], "relaxed_in": "r²SCAN+rVV10", "starting_structure": "a calculated one from the Alexandria database"}, "ground_state": {"method": "r²SCAN+rVV10", "program": "dft", "energy_above_hull_meV_per_atom": 34, "magnetic_order": "none"}, "notes_on_the_results": {"notes": ["A check of the slopes at some points suggests that the interpolation makes the electrons about 10% too heavy."], "on_the_method": {"known_error": "We have no test on bands as narrow as its electrons', whose masses depend strongly on the functional, and whose real carriers often hop as small polarons, while in our tests the holes' masses of nine semiconductors were 13% off HSE06's."}}, "run_times": {"this_property": ["r²SCAN+rVV10 single point with band energies, 2 runs (9 atoms, 75 k-points): 7 s (bands at 1 k-point) and 15 s (bands at 36 k-points) on 4 vCPUs (Intel Xeon).", "r²SCAN+rVV10 single point with band energies, 5 runs (9 atoms, 75 k-points): from 8 s (bands at 251 k-points) to 17 s (bands at 320 k-points) on 16 vCPUs (Intel Xeon), summing to 61 s.", "BoltzTraP2, band interpolation and Boltzmann transport (9 atoms, 7 bands, 705 irreducible k-points): 18 s on 4 vCPUs (AMD EPYC).", "Together these used 19 vCPU-minutes."]}}